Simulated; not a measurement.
{"formula": "Mg6TiO8", "space_group": "Fm-3m", "property": "spin–orbit splittings at the band edges", "method": {"name": "r²SCAN with spin–orbit coupling", "program": "dft", "known_error": "In our tests on 11 semiconductors with no atom heavier than tellurium, r²SCAN's split-off energies were typically 5% under the measured ones (in Carrier and Wei, arXiv:cond-mat/0403409), while its gaps are usually too narrow, and its spin splittings have had only one test against measurement (Sakano et al., arXiv:1205.3005)."}, "notes": ["The bands, and so the gap, were made self-consistent with spin–orbit coupling, with no atom moved.", "The crystal has an inversion, which with time reversal keeps every level twofold, so no band's spins are split.", "Coordinates of k are in the reciprocal axes of the conventional cell.", "The remaining notes are on the crystal's structure and ground state.", "In a wide-gap oxide of Ti, V, Nb, Ta, Mo or W, the gap in r²SCAN is typically 0 to 15% below the measured edge of absorption, by our tests."], "values": {"r²SCAN_gap_without_the_coupling_eV": 4.13, "r²SCAN_gap_with_the_coupling_eV": 4.13, "valence_top_at": "near k = (0.23, 0.23, 0)", "conduction_bottom_at": "X", "valence_spin_splitting_meV": 0, "valence_spin_splitting_coefficient_α_eV_Å": 0, "conduction_spin_splitting_meV": 0, "conduction_spin_splitting_coefficient_α_eV_Å": 0}, "structure": {"cell": {"a": 8.427}, "sites": [["Mg", "24d", 0, 0.25, 0.25], ["Ti", "4a", 0, 0, 0], ["O", "8c", 0.25, 0.25, 0.25], ["O", "24e", 0.2319, 0, 0]], "relaxed_in": "r²SCAN", "starting_structure": "a calculated one, made by putting other elements into a structure from the Materials Project or the Crystallography Open Database and relaxing it with the learned potential PET-OMat"}, "ground_state": {"method": "r²SCAN", "program": "dft", "energy_above_hull_meV_per_atom": 32, "magnetic_order": "none"}, "notes_on_the_results": {"notes": ["Without the coupling, neither edge is a threefold level that lies clear of the other bands, so no split-off energy is given."]}, "run_times": {"this_property": ["r²SCAN+SOC single point with band energies (15 atoms, 4×4×4 k-mesh, with a search for the band edges over many further k-points): 38 s on 16 vCPUs (AMD EPYC)."]}}